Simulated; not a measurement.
{"formula": "K2CuIn3Se6", "space_group": "C2/c", "property": "each d shell's own U and V, and the gap and moments with them", "method": {"name": "linear response for U and V in r²SCAN, starting from the crystal as relaxed in r²SCAN+rVV10", "program": "dft", "settings": {"element": "Cu"}, "run_in": "r²SCAN+U+V", "as_run": ["Linear response in the DFT code, in r²SCAN, gives this crystal no U. Cu has a full d shell, with every orbital at least 97% filled, and a full shell barely responds to a shift of its levels, so that a U from it would mean nothing."], "in_general": "U, the repulsion within a d shell, and V, that with the ligands' p shells, come from their occupations' response to shifted levels, self-consistently in r²SCAN, on the ground state's structure and magnetic order. A U belongs to its functional and orbitals, here the 2+ ions'. Gaps missed measured ones by 0.4 eV on average in chlorides, bromides and chalcogenides, and 1 in oxides. MnF₂'s is over 3 eV too narrow. The DFT code calculates the states, their responses and each U and V. Our own scripts take means, gaps and orbitals' shares from its outputs, and the middle of any V that it gives only as a range."}, "values": {"mean_U_by_linear_response_in_r²SCAN_in_eV": null, "mean_V_to_the_ligands_by_linear_response_in_r²SCAN_in_eV": null, "band_gap_by_r²SCAN+U+V_in_eV": null, "band_gap_by_r²SCAN+U_with_its_own_U_and_no_V_in_eV": null, "largest_moment_of_an_atom_by_r²SCAN+U+V_in_μB": null}, "structure": {"cell": {"a": 11.464, "b": 11.473, "c": 21.231, "beta": 97.87}, "sites": [["K", "8f", 0.0696, 0.1747, 0.0838], ["K", "8f", 0.1538, 0.451, 0.4162], ["Cu", "8f", 0.25, 0.1869, 0.75], ["In", "4e", 0, 0.0613, 0.25], ["In", "4e", 0, 0.5647, 0.25], ["In", "8f", 0.0346, 0.1869, 0.8859], ["In", "8f", 0.2154, 0.437, 0.6138], ["Se", "8f", 0.061, 0.3217, 0.5381], ["Se", "8f", 0.1037, 0.4218, 0.1794], ["Se", "8f", 0.1247, 0.0595, 0.68], ["Se", "8f", 0.1395, 0.2042, 0.3206], ["Se", "8f", 0.1602, 0.3145, 0.82], ["Se", "8f", 0.1686, 0.0521, 0.962]], "relaxed_in": "r²SCAN+rVV10", "starting_structure": "a measured one from the Crystallography Open Database"}, "notes_on_the_results": {"notes": ["Linear response in the DFT code, in r²SCAN, gives this crystal no U. Cu has a full d shell, with every orbital at least 97% filled, and a full shell barely responds to a shift of its levels, so that a U from it would mean nothing."]}, "run_times": {"this_calculation": ["r²SCAN+U+V ground state (48 atoms, 4 k-points): 70 s on 60 vCPUs (AMD EPYC)."]}}